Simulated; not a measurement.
{"formula": "Sc4InSbN2", "space_group": "P-6m2", "property": "orbital make-up of the electronic states", "method": {"name": "r²SCAN, with Löwdin's projections of the states", "program": "our DFT code", "known_error": "In our tests on 61 crystals, our DFT code and VASP agreed within 0.05 eV on a centre and 1 point on a share nine times in ten, but another choice of orbitals often changes a share by 10 to 60% of itself, and typically moves a centre by 0.1 eV, or by 0.3 for an early metal's d and 0.7 for a metal's p."}, "notes": ["Our DFT code projects the states on free atoms' orbitals, made orthogonal by Löwdin's method, and our own script averages over energy, so counts and shares are approximate.", "A shell's centre is the mean energy of the middle 80% of its filled states, over all its element's atoms, and its marks are the means around their 10% and 90% points. Its count includes its share of the bonds, so a formally empty shell has one too.", "What a shell has below the lowest energy that is counted, as in the 2s bands of N, O and F, is left out, so its count can be short.", "Energies are from the Fermi level, and states are counted down to −12 eV, or −17 for In 5s and Sb 5s. A shell may have gaps between its marks, so its centre is a mean and needn't be a level. Weight in a distant band can pull a mark far out, and the centre too.", "Densities of states are of both spins, and are converged to about 5%, except beside narrow peaks and in dips. Those at the Fermi level are averaged over about 0.1 eV, so beside a steep edge they take in its tail.", "The rest of the states lies in shells that aren't named, such as most elements' outer s, or in no orbital, as between the atoms. Most metals' empty p shells aren't projected on, so their neighbours' counts and shares take in part of that weight.", "The d shell of Sc is wide enough to take in part of the neighbours' states, so its weight in the filled states and at the Fermi level can be too high.", "These states are calculated without spin–orbit coupling, which would split In 5p and Sb 5p."], "structure": {"cell": {"a": 3.306, "c": 14.374}, "sites": [["Sc", "2g", 0, 0, 0.337], ["Sc", "2h", "1/3", "2/3", 0.1728], ["In", "1a", 0, 0, 0], ["Sb", "1d", "1/3", "2/3", 0.5], ["N", "2i", "2/3", "1/3", 0.2561]], "relaxed_in": "r²SCAN", "starting_structure": "a calculated one from the Open Quantum Materials Database"}, "values": {"filled_shells": {"Sc 3d": {"electrons_per_atom": 1.7, "centre_eV": -2.6, "lower_mark_eV": -5.2, "upper_mark_eV": -0.3}, "In 5s": {"electrons_per_atom": 1.2, "centre_eV": -5.19, "lower_mark_eV": -7.9, "upper_mark_eV": -2.1}, "In 5p": {"electrons_per_atom": 2.3, "centre_eV": -2.19, "lower_mark_eV": -6.1, "upper_mark_eV": -0.6}, "Sb 5s": {"electrons_per_atom": 1.6, "centre_eV": -10.2, "lower_mark_eV": -12.3, "upper_mark_eV": -5.9}, "Sb 5p": {"electrons_per_atom": 3.6, "centre_eV": -3.8, "lower_mark_eV": -6.7, "upper_mark_eV": -1.4}, "N 2p": {"electrons_per_atom": 4.2, "centre_eV": -4.29, "lower_mark_eV": -5.3, "upper_mark_eV": -3.7}}, "states_at_the_fermi_level_per_eV_per_atom": 0.48, "mean_states_per_eV_per_atom_in_ranges_from_the_fermi_level": {"−1.5 to 0 eV": 0.4, "−0.3 to 0 eV": 0.43, "0 to 0.3 eV": 0.54, "0 to 1.5 eV": 0.53}, "shares_at_the_fermi_level_percent": {"Sc 3d": 77, "Sb 5p": 10, "In 5p": 5, "N 2p": 2, "In 5s": 1, "the rest": 5}, "states_at_the_fermi_level_per_eV_per_atom_of_its_element": {"Sc 3d": 0.74, "In 5s": 0.034, "In 5p": 0.2, "Sb 5s": 0.016, "Sb 5p": 0.37, "N 2p": 0.041}}, "ground_state": {"method": "r²SCAN", "program": "our DFT code", "energy_above_hull_meV_per_atom": 138, "magnetic_order": "none"}, "notes_on_the_results": {"notes": ["Within 1.5 eV of the Fermi level the density of states, per eV and atom and averaged over about 0.1 eV, is highest (0.87) at +1.35 eV. Within 1.5 eV of the Fermi level it is lowest (0.29) at the lower end of that range."]}, "run_times": {"this_property": ["Our DFT code, r²SCAN single point with density of states (8 atoms, 432 k-points, 2,645-point k-mesh for the density of states): 2.0 min on 4 vCPUs (Intel Xeon)."]}}